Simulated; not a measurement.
{"formula": "Ba2SrO3", "space_group": "Fddd", "property": "band gap under pressure", "method": {"name": "r²SCAN, from cells of slightly less and more volume with the shape and atoms relaxed, at 0 K", "program": "dft", "known_error": "In our tests of r²SCAN on nine mostly stiff crystals without moments, the gap's dE/d ln V was on average 1.0 eV from the measured one and its dE/dP 7 meV per GPa, though a soft crystal's error per GPa can be many times that."}, "notes": ["The remaining notes are on the crystal's structure and ground state.", "The gap in r²SCAN is typically 20 to 30% too narrow, by our tests."], "values": {"gap_slope_with_pressure_meV_per_GPa": -35.2, "gap_slope_with_log_volume_eV": 2.8, "least_direct_gap_slope_with_log_volume_eV": 2.75, "hydrostatic_bulk_modulus_GPa": 79.7}, "structure": {"origin_choice": 2, "cell": {"a": 7.67, "b": 10.831, "c": 22.971}, "sites": [["Ba", "16g", 0.125, 0.125, 0.0405], ["Ba", "16g", 0.125, 0.125, 0.3771], ["Sr", "16g", 0.125, 0.125, 0.5422], ["O", "16e", 0.3887, 0.125, 0.125], ["O", "32h", 0.1187, 0.3687, 0.7116]], "relaxed_in": "r²SCAN", "starting_structure": "a calculated one from the Alexandria database"}, "ground_state": {"method": "r²SCAN", "program": "dft", "energy_above_hull_meV_per_atom": 19, "band_gap_eV": 2.7, "magnetic_order": "none"}, "notes_on_the_results": {"notes": ["With 2% less and more volume (steps of 0.02 in ln V), and the shape and atoms relaxed, the pressure changes by +1.66 and −1.52 GPa, which is a bulk modulus of 79.7 GPa. Each 1% of volume changes a by 0.33%, b by 0.33% and c by 0.34%.", "The r²SCAN gap changes by −58 meV when squeezed and by +54 meV when stretched, so dE/d ln V is 2.80 eV and dE/dP is −35.2 meV per GPa.", "The least direct gap changes by −57 meV when squeezed and by +53 meV when stretched, so its dE/d ln V is 2.75 eV and its dE/dP is −34.6 meV per GPa."]}, "run_times": {"this_property": ["r²SCAN relaxation in a fixed cell, 6 runs (24 atoms, 96 k-points): from 17 s (2 steps) to 25 s (4 steps) on 16 vCPUs (AMD EPYC), summing to 2.0 min.", "r²SCAN single point with band energies, 3 runs (24 atoms, 25 k-points, bands at 22 k-points): 9 to 12 s each on 16 vCPUs (AMD EPYC), summing to 31 s.", "Together these used 41 vCPU-minutes."]}}